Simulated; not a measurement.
{"formula": "Ag4AuZn10", "space_group": "C2/m", "property": "Mössbauer parameters", "of": {"nucleus": "197Au"}, "method": {"name": "r²SCAN", "program": "dft", "known_error": "Those of linear gold(I) were 11 to 38% too small, and those of square-planar gold(III) up to 1.9 mm/s off, most of all where the measured one is near zero."}, "notes": ["Spin–orbit coupling is left out, which can move the gradients at and beside Au. In our tests it moved some heavy elements' by next to nothing, and Bi's in Bi₂Se₃ by over half.", "The line was fitted to shifts from −1.47 to +2.45 mm/s, so one outside that range may be further off."], "structure": {"cell": {"a": 9.812, "b": 7.488, "c": 7.374, "beta": 116.45}, "sites": [["Ag", "4i", 0.2027, 0, 0.7978], ["Ag", "4i", 0.4032, 0, 0.6048], ["Au", "2a", 0, 0, 0], ["Zn", "4h", 0, 0.1934, 0.5], ["Zn", "8j", 0.1008, 0.3043, 0.901], ["Zn", "8j", 0.2005, 0.1894, 0.3017]], "relaxed_in": "r²SCAN", "starting_structure": "a calculated one from the Alexandria database"}, "values": {"sites": {"Au": {"isomer_shift_mm_per_s": null, "quadrupole_splitting_mm_per_s": 1.91, "Vzz_1e21_V_per_m2": 17.9, "asymmetry": 0.22, "Vzz_axis": "at 89° to its shortest bond (to Zn)"}}}, "ground_state": {"method": "r²SCAN", "program": "dft", "energy_above_hull_meV_per_atom": 84, "magnetic_order": "none"}, "notes_on_the_results": {"notes": ["The parameters are for atoms at rest. Velocities are for the γ ray of 77.3 keV. The splitting has the sign of eQVzz, for the ground level's tabulated quadrupole moment Q of +547 mb (Stone, IAEA, INDC(NDS)-0833, 2021).", "At Au the isomer shift comes out as +3.41 mm/s.", "By Löwdin's projections in the DFT code, Au's d orbitals hold 9.79 electrons, and dxy + dx²−y² − (dxz + dyz)/2 − dz² is −0.04, with z along the axis of Vzz. These counts move charge from anions to cations, so they compare only between sites with like neighbours, and to about 0.03 electron. A positive imbalance makes Vzz more positive, but uneven p orbitals, which aren't counted, often outweigh it.", "The isomer shift is against a source in Pt, from the density at the nucleus by a straight line that is fitted to the measured shifts of 12 sites. It misses those by nearly a fifth of their range, so the shift isn't given as a value."]}, "run_times": {"this_property": ["r²SCAN single point with electric field gradients (15 atoms, 847 k-points): 49 s on 16 vCPUs (Intel Xeon).", "r²SCAN single point with electric field gradients on a coarser k-mesh as a check (15 atoms, 384 k-points): 48 s on 4 vCPUs (Intel Xeon).", "r²SCAN single point (15 atoms, 384 k-points): 17 s on 16 vCPUs (AMD EPYC).", "Together these used 21 vCPU-minutes."]}}